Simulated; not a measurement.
{"formula": "CaCo12O19", "space_group": "P6_3/mmc", "property": "relaxed structure and formation energy", "method": {"name": "r²SCAN+U (U = 2.3 eV on Co)", "program": "dft", "known_error": "On oxides and halides with a U in our tests, it missed measured formation enthalpies by 0.03 eV per atom and volumes by 1% on average. Its competing phases and elements may have used any of our builds. Put on one zero, their energies agreed within 0.13 meV per atom in nine of ten, but about one magnetic run in fifty ended in another state."}, "notes": ["A learned potential took the relaxation's first steps, and DFT finished it. No distortion of lower symmetry was looked for, except any that an order of spins or orbitals brings, so the crystal may be unstable against one.", "The hull is built from a list of measured and predicted phases of these elements, in the same method. Most of those were relaxed by a learned potential and then loosely by DFT, which in a few left the potential's cell as it was.", "The energies of the metals with a U, and of O₂, F₂ and Cl₂, each have a shift that is fitted to measured formation enthalpies.", "A label such as Co1 counts that element's sites, in the structure's order.", "The formation energy is relative to fcc Ca, Co's fitted energy and O₂'s fitted energy.", "Our list of phases has no other structure of this formula, so none was compared.", "In our tests on oxides, the gap in r²SCAN with a U missed measured ones by 0.5 eV on average, and was about as often too wide as too narrow.", "r²SCAN+U can choose the wrong magnetic order, or give one to a crystal that really has none."], "caution": "Some of these results are doubtful; see the notes after them.", "structure": {"cell": {"a": 5.649, "c": 21.484}, "sites": [["Ca", "2c", "1/3", "2/3", 0.25], ["Co", "2a", 0, 0, 0], ["Co", "2b", 0, 0, 0.25], ["Co", "4f", "1/3", "2/3", 0.5272], ["Co", "4f", "1/3", "2/3", 0.6906], ["Co", "12k", 0.1657, 0.3314, 0.1097], ["O", "4e", 0, 0, 0.1568], ["O", "4f", "1/3", "2/3", 0.0636], ["O", "6h", 0.8122, 0.6244, 0.25], ["O", "12k", 0.148, 0.296, 0.5577], ["O", "12k", 0.4907, 0.9814, 0.1563]], "relaxed_in": "r²SCAN+U (U = 2.3 eV on Co)", "before_relaxation": {"source": "a calculated one from the Open Quantum Materials Database", "space_group": "P6_3/mmc", "cell": {"a": 5.646, "c": 21.364}, "sites": [["Ca", "2c", "1/3", "2/3", 0.25], ["Co", "2a", 0, 0, 0], ["Co", "2b", 0, 0, 0.25], ["Co", "4f", "1/3", "2/3", 0.5285], ["Co", "4f", "1/3", "2/3", 0.6918], ["Co", "12k", 0.1667, 0.3334, 0.1106], ["O", "4e", 0, 0, 0.1579], ["O", "4f", "1/3", "2/3", 0.063], ["O", "6h", 0.8122, 0.6244, 0.25], ["O", "12k", 0.1481, 0.2962, 0.5576], ["O", "12k", 0.4914, 0.9828, 0.1549]]}}, "values": {"formation_energy_eV_per_atom": -1.324, "energy_above_hull_meV_per_atom": 42, "band_gap_eV": 0.34, "gap_is_direct": true, "least_direct_gap_eV": 0.34, "density_g_per_cm3": 5.88, "volume_Å3_per_atom": 9.28, "magnetic_order": "antiferromagnetic", "kind_of_order_is_decided_in_this_method": true, "net_moment_μB_per_formula_unit": 0.0, "dimensions_of_bonding": 3, "is_polar": false, "nearest_neighbours_Å": {"Co–O": 1.84, "Ca–O": 2.54}, "neighbours": {"Ca": "12 O (6 at 2.54 and 6 at 2.83 Å) [CaO₁₂ anticuboctahedron]", "Co1, Co4 and Co5": "6 O at 1.87 to 1.92 Å [CoO₆ octahedron, angles 80 to 105°]", "Co2": "5 O (3 at 1.84 and 2 at 2.00 Å) [CoO₅ trigonal bipyramid]", "Co3": "4 O (3 at 1.93 and 1 at 1.95 Å) [CoO₄ tetrahedron]", "O1, O2 and O4": "4 Co at 1.90 to 2.00 Å", "O3": "3 Co (1 at 1.84 and 2 at 1.91 Å) and 2 Ca at 2.83 Å", "O5": "3 Co (1 at 1.87 and 2 at 1.88 Å) and 1 Ca at 2.54 Å"}, "shortest_distances_of_other_pairs_Å": {"Co–Co": 2.55, "Ca–Co": 3.26}, "lowest_mixture_of_other_formulas": [{"formula": "Co3O4", "space_group": "Fd-3m", "share_of_atoms": 0.656, "formation_energy_eV_per_atom": -1.309, "structure_is_from": "the Materials Project"}, {"formula": "CaCo3O6", "space_group": "C2", "share_of_atoms": 0.312, "formation_energy_eV_per_atom": -1.622, "structure_is_from": "our own calculations"}, {"formula": "O2", "share_of_atoms": 0.031}], "energy_above_that_mixture_meV_per_atom": 42}, "notes_on_the_results": {"notes": ["Through its 12 O, Ca shares faces with 6 Co, edges with 9 Co, and corners with 6 Ca. Through its 4 to 6 O, each Co shares faces with 0 to 3 Ca and 0 to 1 Co, edges with 0 to 3 Ca and 0 to 6 Co, and corners with 6 to 12 Co (Co–O–Co 120 to 138°).", "Occupations of the d shells' natural orbitals, out of 1 for each spin, with U = 2.3 eV on Co: Co1, 0.99 × 3, 0.33 × 2 in both spins; Co2, majority 0.98 × 2, 0.97 × 2, 0.62 and minority 0.98 × 2, 0.23 × 2, 0.21; Co3, majority 0.99 × 5 and minority 0.98 × 2, 0.11 × 3; Co4, majority 0.99 × 3, 0.61 × 2 and minority 0.99 × 2, 0.37 × 2, 0.18. Other sites are left out.", "The electrons with a U may settle in several states, and this is the lowest that a search found in this cell.", "The band gap is direct, at M. The valence bands are as high at K, to within 0.01 eV."]}, "run_times": {"relaxation_and_ground_state": ["The learned potential PET-OMat, first guess at the structure, which DFT may not use (64 atoms): 9 s on 4 vCPUs (AMD EPYC).", "r²SCAN+U single point, 92 runs (spin-polarised): from 17 s (64 atoms, 16 k-points) to 12 min (128 atoms, 36 k-points, light settings) on 16 vCPUs, summing to 2.7 h.", "r²SCAN+U search for the lowest filling of the orbitals, 2 runs (64 atoms, 9 k-points, spin-polarised, light settings): 34 min to 1.9 h each on 16 vCPUs (Intel Xeon).", "r²SCAN+U search for the lowest filling of the orbitals (64 atoms, 9 k-points, spin-polarised, light settings): 1.9 min on 4 vCPUs (AMD EPYC).", "r²SCAN+U relaxation, 4 runs (spin-polarised): from 2.3 min (64 atoms, 50 k-points, 5 steps) to 88 min (64 atoms, 98 k-points, 17 steps) on 16 vCPUs (Intel Xeon), summing to 98 min.", "r²SCAN+U single point, with its SCF unconverged, 4 runs (64 atoms, spin-polarised): from 14 min (16 k-points) to 50 min (50 k-points, light settings) on 16 vCPUs (Intel Xeon), summing to 1.8 h.", "r²SCAN+U single point, with its SCF unconverged, 2 runs (64 atoms, 243 k-points, spin-polarised): 92 min to 3.2 h each on 32 vCPUs.", "r²SCAN+U single point, 5 runs (64 atoms, spin-polarised): from 28 min (16 k-points) to 54 min (243 k-points) on 32 vCPUs (Intel Xeon), summing to 3.3 h.", "r²SCAN+U single point, 7 runs (64 atoms): from 64 s (50 k-points, light settings) to 36 min (50 k-points, spin-polarised, light settings) on 16 vCPUs, summing to 2.0 h.", "r²SCAN+U relaxation, with its SCF unconverged, 2 runs (64 atoms, 98 k-points, spin-polarised): 55 to 73 min each on 32 vCPUs (Intel Xeon).", "r²SCAN+U relaxation, out of memory (64 atoms, 98 k-points, spin-polarised): 12 s on 32 vCPUs (Intel Xeon).", "r²SCAN+U relaxation, unfinished (64 atoms, 60 k-points, spin-polarised): 5.0 h on 16 vCPUs (Intel Xeon).", "r²SCAN+U single point, out of memory (64 atoms, 243 k-points, spin-polarised): 12 s on 32 vCPUs (Intel Xeon).", "r²SCAN+U single point with band energies, 2 runs (64 atoms, 96 k-points, spin-polarised): 3.4 min (bands at 17 k-points) and 5.3 min (bands at 47 k-points) on 16 vCPUs (Intel Xeon).", "Together these used 578 vCPU-hours."]}}